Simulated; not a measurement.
{"material": "Fd-3m LaRu₂(110) on Fm-3m Co₂FeAl(110)", "family": "joints between two conductors", "design": {"substrate": "Co2FeAl", "film": "LaRu2", "fit": 1}, "method": "One abrupt interface between two stoichiometric slabs in vacuum, at 0 K, with the film strained to the substrate. Indices are on the axes of each space group's standard setting. Each crystal was relaxed beforehand in r²SCAN+rVV10 in VASP. The learned potential PET-MAD ranked its faces and endings, and with D3 chose the arrangement, and but for magnetic metals and some other magnets set the film's thinning and inner displacements and each slab's far face, which DFT holds as they are. r²SCAN+rVV10 in our DFT code (PAW, 480 eV, dipole correction) relaxed up to 6 Å on each side of the interface, and the same atoms of each slab alone, for up to three pairs of endings. The values are those of the pair with the highest work of separation less the cost of its two cuts, which is the potential's less what the bare slabs gain in DFT.", "check_against_measurements": {"summary": "The works were compared with published values for 30 pairs. The 6 pairs of solid elements, whose values rest on estimated surface energies, were 0.27 J/m² off (root mean square), but the 24 of a metal on a carbide, nitride or boride, mostly measured as liquid drops and then raised by 28% (the median by which the solid metals' calculated surface energies exceed their liquids' measured surface tensions), were 1.3 J/m² too high on average, and their differences hardly beat predicting none (1.15 against 1.26 J/m²). The work functions of 41 faces, nearly all of elements, were 0.31 eV off, and 0.11 eV too low on average. Works between other compounds, and the distance, are unchecked. About a fifth of the library was added after this comparison: most of its magnets, ordered alloys and semimetals, every crystal of over 24 atoms, and those with Pr, Nd or a noble gas.", "properties": {"work of separation": {"bar": "missed, with an error in a change of 1.18 J/m², against a bar of 0.45 and 1.44 for predicting no change", "least_change_taken_as_resolved": "1.45 J/m²"}, "contact potential": {"bar": "missed, with an error in a change of 0.41 eV, against a bar of 0.30 and 0.82 for predicting no change", "least_change_taken_as_resolved": "0.45 eV"}}}, "warnings": ["Nothing tests whether the two crystals would react, or whether this interface could be grown. Other faces, endings or oxygen contents can give very different values."], "substrate": {"formula": "Co2FeAl", "space_group": "Fm-3m", "lattice_lengths_A": [5.644, 5.644, 5.644], "face": "(110)", "cells_in_the_ending": 1, "outer_planes_before_relaxing": "Co₂FeAl, Co₂FeAl at 2.0 Å", "bare_work_function_eV": 4.85}, "film": {"formula": "LaRu2", "space_group": "Fd-3m", "lattice_lengths_A": [7.657, 7.657, 7.657], "face": "(110)", "cells_in_the_ending": 1, "outer_planes_before_relaxing": "Ru₂, La₂Ru₂ at 1.4 Å, Ru₂ at 2.7 Å", "note": "The lattice lengths are the unstrained crystal's, and the bare levels the strained film's.", "bare_work_function_eV": 3.59}, "fit": "1 cell of LaRu₂(110) on 2 of Co₂FeAl(110), with [1-10] along [001], in 45.0 Å² and 78 atoms; the film is strained by +4.2% and +4.2% in the plane and −8.0% along its normal", "values": {"work_of_separation_J_per_m2": 3.92, "shortest_distance_across_A": 2.46, "contact_potential_eV": -1.26}, "standard_errors": {}, "definitions": {"work_of_separation_J_per_m2": "The energy to part the interface into two relaxed slabs, with the film still strained.", "shortest_distance_across_A": "The shortest distance between an atom of the substrate and one of the film.", "contact_potential_eV": "The film's work function less the substrate's, on the bare faces that join."}, "search": ["the learned potential PET-MAD, with D3's dispersion, relaxed 30 placings of 3 pairs of endings, and has a work of separation of 3.95 J/m² for this one", "Co₂FeAl ends, before relaxing and in one cell of its face, in Co₂FeAl, Co₂FeAl at 2.0 Å", "LaRu₂ ends, before relaxing and in one cell of its face, in Ru₂, La₂Ru₂ at 1.4 Å, Ru₂ at 2.7 Å", "the potential has no spin, and was given Ni in place of Co and Cr in place of Fe", "in the search, ferromagnetic Co₂FeAl kept its bulk's structure throughout"], "other_endings": ["in the same DFT with LaRu₂ ending in Ru, La₂Ru₂ at 1.4 Å, Ru₂ at 2.7 Å, which ranks 0.36 J/m² behind: contact potential −1.60 eV and work of separation 3.49 J/m² (its joined cell's furthest atom, of Ru, moved 1.02 Å; less sure, for a rearranged bare slab)", "in the same DFT with LaRu₂ ending in La₂Ru₂, Ru₂ at 1.4 Å, La₂Ru₂ at 2.7 Å, which ranks 0.81 J/m² behind: contact potential −2.12 eV and work of separation 3.10 J/m² (its joined cell's furthest atom, of Ru, moved 0.30 Å; less sure, for a rearranged bare slab)"], "bonding": "shortest distance across 2.46 Å (Ru–Fe, the film's atom first); contacts within 1.17 times their covalent radii and 0.7 Å of both atoms' shortest: Ru–Fe 6.7 per nm² at 2.46–2.82 Å, Ru–Al 6.7 per nm² at 2.47–2.77 Å, Ru–Co 17.8 per nm² at 2.51–2.95 Å, La–Co 4.4 per nm² at 2.78–3.21 Å, La–Al 2.2 per nm² at 3.25 Å, La–Fe 2.2 per nm² at 3.30 Å", "structure": {"cell_A": [[0.0, 5.644, 0.0], [-7.981, 0.0, 0.0], [0.0, 0.0, 38.4]], "symbols": "Co Co Fe Al Co Co Fe Al Co Co Fe Al Co Co Fe Al Co Co Fe Al Co Co Fe Al Co Co Fe Al Co Co Fe Al Co Co Fe Al Co Co Fe Al Co Co Fe Al Co Co Fe Al La La Ru Ru Ru Ru La La Ru Ru Ru Ru La La Ru Ru Ru Ru La La Ru Ru Ru Ru La La Ru Ru Ru Ru", "substrate_atoms": 48, "positions_from_the_learned_potential_A": [[-3.99, 4.23, 7.49], [-3.99, 1.41, 7.49], [-2.0, 2.82, 7.49], [-2.0, 0.0, 7.49], [-2.0, 1.41, 9.49], [-2.0, 4.23, 9.49], [-3.99, 0.0, 9.49], [-3.99, 2.82, 9.49], [-3.99, 4.23, 11.48], [-3.99, 1.41, 11.48], [-2.0, 2.82, 11.48], [-2.0, 0.0, 11.48], [-2.0, 1.41, 13.48], [-2.0, 4.23, 13.48], [-3.99, 0.0, 13.48], [-3.99, 2.82, 13.48], [-3.99, 4.23, 15.47], [-3.99, 1.41, 15.47], [-2.0, 2.82, 15.47], [-2.0, 0.0, 15.47], [-2.0, 1.41, 17.47], [-2.0, 4.23, 17.47], [-3.99, 0.0, 17.47], [-3.99, 2.82, 17.47], [0.0, 4.23, 7.49], [0.0, 1.41, 7.49], [-5.99, 2.82, 7.49], [-5.99, 0.0, 7.49], [-5.99, 1.41, 9.49], [-5.99, 4.23, 9.49], [0.0, 0.0, 9.49], [0.0, 2.82, 9.49], [0.0, 4.23, 11.48], [0.0, 1.41, 11.48], [-5.99, 2.82, 11.48], [-5.99, 0.0, 11.48], [-5.99, 1.41, 13.48], [-5.99, 4.23, 13.48], [0.0, 0.0, 13.48], [0.0, 2.82, 13.48], [0.0, 4.23, 15.47], [0.0, 1.41, 15.47], [-5.99, 2.82, 15.47], [-5.99, 0.0, 15.47], [-5.99, 1.41, 17.47], [-5.99, 4.23, 17.47], [0.0, 0.0, 17.47], [0.0, 2.82, 17.47], [-5.38, 1.66, 30.45], [-0.31, 4.56, 30.91], [-2.46, 0.33, 30.27], [-2.44, 2.99, 30.25], [-4.27, 4.48, 29.15], [-0.47, 1.72, 29.13], [-1.39, 4.52, 27.81], [-3.41, 1.69, 27.8], [-6.44, 3.18, 28.28], [-6.44, 0.18, 28.25], [-0.33, 1.68, 26.7], [-4.42, 4.51, 26.71], [-5.4, 1.68, 25.43], [-7.34, 4.5, 25.44], [-2.38, 0.26, 25.43], [-2.38, 3.09, 25.43], [-4.37, 4.5, 24.19], [-0.38, 1.67, 24.19], [-1.44, 4.47, 22.82], [-3.32, 1.68, 22.92], [-6.36, 3.02, 22.89], [-6.34, 0.21, 22.83], [-0.3, 1.52, 21.73], [-4.45, 4.49, 21.74], [-5.21, 1.56, 20.25], [-7.39, 4.24, 20.28], [-2.36, 0.33, 20.14], [-2.25, 2.78, 19.84], [-4.11, 4.41, 19.35], [-0.12, 1.21, 19.28]], "relaxed_positions_A": [[-3.99, 4.23, 7.49], [-3.99, 1.41, 7.49], [-2.0, 2.82, 7.49], [-2.0, 0.0, 7.49], [-2.0, 1.41, 9.49], [-2.0, 4.23, 9.49], [-3.99, 0.0, 9.49], [-3.99, 2.82, 9.49], [-3.99, 4.23, 11.48], [-3.99, 1.41, 11.48], [-2.0, 2.82, 11.48], [-2.0, 0.0, 11.48], [-2.0, 1.41, 13.5], [-1.99, 4.23, 13.5], [-3.98, -0.0, 13.48], [-3.99, 2.83, 13.47], [-3.98, 4.23, 15.5], [-3.98, 1.42, 15.48], [-1.99, 2.83, 15.5], [-1.99, -0.01, 15.5], [-1.95, 1.4, 17.55], [-2.01, 4.25, 17.64], [-3.99, 0.06, 17.44], [-3.99, 2.77, 17.48], [0.0, 4.23, 7.49], [0.0, 1.41, 7.49], [-5.99, 2.82, 7.49], [-5.99, 0.0, 7.49], [-5.99, 1.41, 9.49], [-5.99, 4.23, 9.49], [0.0, 0.0, 9.49], [0.0, 2.82, 9.49], [0.0, 4.23, 11.48], [0.0, 1.41, 11.48], [-5.99, 2.82, 11.48], [-5.99, 0.0, 11.48], [-5.98, 1.41, 13.49], [-5.98, 4.23, 13.48], [-0.0, 0.0, 13.47], [0.0, 2.82, 13.46], [0.01, 4.23, 15.45], [-0.0, 1.41, 15.46], [-5.98, 2.83, 15.49], [-5.98, -0.03, 15.46], [-6.01, 1.36, 17.39], [-5.9, 4.31, 17.62], [0.02, -0.04, 17.39], [0.03, 2.88, 17.41], [-5.9, 1.47, 30.43], [-0.83, 4.37, 30.9], [-2.98, 0.14, 30.26], [-2.96, 2.8, 30.24], [-4.79, 4.29, 29.14], [-1.0, 1.53, 29.12], [-1.91, 4.33, 27.79], [-3.94, 1.5, 27.79], [-6.97, 2.99, 28.26], [-6.96, -0.01, 28.24], [-0.85, 1.49, 26.69], [-4.94, 4.32, 26.7], [-5.93, 1.49, 25.42], [-7.86, 4.31, 25.42], [-2.9, 0.07, 25.42], [-2.9, 2.9, 25.42], [-4.9, 4.31, 24.18], [-0.91, 1.48, 24.18], [-1.95, 4.3, 22.76], [-3.81, 1.48, 22.96], [-6.85, 2.71, 22.84], [-6.85, 0.22, 22.83], [-1.03, 1.46, 21.7], [-5.17, 4.28, 21.79], [-5.38, 1.44, 20.1], [-7.7, 4.26, 20.28], [-2.32, 0.17, 19.71], [-2.33, 2.69, 19.7], [-4.19, 4.27, 19.62], [0.02, 1.4, 19.38]], "largest_force_eV_per_A": 0.046}, "run_times": ["structure search with the learned potential PET-MAD and D3 (78 atoms): 252 s on 16 vCPUs (AMD EPYC).", "r²SCAN+rVV10 relaxation of a slab in our DFT code, 2 runs (78 atoms): 3,785 to 4,085 s each on 16 vCPUs (Intel Xeon).", "r²SCAN+rVV10 relaxation of a slab in our DFT code, 8 runs (30 to 78 atoms): 84 to 3,078 s each on 16 vCPUs (AMD EPYC, Intel Xeon).", "r²SCAN+rVV10 single point of a slab in our DFT code, 6 runs (30 to 78 atoms): 27 to 930 s each on 16 vCPUs (AMD EPYC).", "r²SCAN+rVV10 single point of a slab in our DFT code (78 atoms): 4,542 s on 16 vCPUs (AMD EPYC)."]}